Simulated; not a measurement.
{"formula": "Ir3S8", "space_group": "R-3", "property": "shifts of the vibrations at Γ with pressure", "method": {"name": "harmonic modes at Γ, from force constants by displacements in r²SCAN, in cells with 1% less and more volume, with the shape and atoms relaxed, in the same magnetic order", "program": "The DFT code, with our own scripts for the modes and their slopes", "known_error": "We haven't tested a magnet's slopes against measurement, but in 14 insulators without moments, half of 62 measured slopes, all under 10 cm⁻¹ per GPa, were met within 0.4."}, "notes": ["A Grüneisen parameter is −d ln ν/d ln V, and a slope is that times the frequency over the bulk modulus, both at zero pressure and 0 K.", "In our tests, two codes' Grüneisen parameters differed by up to 0.15 for lines above 170 cm⁻¹, and mostly by up to 0.4 for those from 90 to 150, and none under 90 was compared. For a line near 90 cm⁻¹ that pressure softens fast, they were −5.9 and −4.4.", "Polar modes are taken at their transverse frequencies.", "In our tests on 20 non-magnetic metals in r²SCAN, 1.5 times the k-points along each axis changed the highest line's Grüneisen parameter by 3% or less in 18, and by 10 and 14% in the other two.", "The k-points can move a metal's low modes far: in our tests a denser mesh raised one by half in one metal, and made a large imaginary one real in another.", "The values leave out spin–orbit coupling.", "The remaining notes are on the crystal's structure and ground state.", "The ground state's two gaps alone don't show whether spin–orbit coupling has inverted the bands.", "r²SCAN can choose the wrong magnetic order, or give one to a crystal that really has none."], "caution": "The crystal's structure or ground state is in some doubt; see the notes after the results.", "structure": {"cell": {"a": 7.993, "c": 9.965}, "sites": [["Ir", "9d", 0.5, 0, 0.5], ["S", "6c", 0, 0, 0.129], ["S", "18f", 0.0207, 0.2641, 0.3678]], "relaxed_in": "r²SCAN", "starting_structure": "a calculated one from the Materials Project"}, "values": {"highest_mode_slope_cm-1_per_GPa": 3.3, "highest_mode_gruneisen_parameter": 0.94, "least_gruneisen_parameter_of_modes_from_50_cm-1": -0.5, "modes": [{"frequency_cm-1": 108, "symmetry": "Au", "allowed_in": "infrared", "gruneisen_parameter": -0.5, "slope_cm-1_per_GPa": -0.5, "kinetic_energy_and_motion": "Ir 69%, S 31%"}, {"frequency_cm-1": 121, "symmetry": "Au", "allowed_in": "infrared", "gruneisen_parameter": 1.0, "slope_cm-1_per_GPa": 1.0, "kinetic_energy_and_motion": "Ir 86%"}, {"frequency_cm-1": 128, "symmetry": "Eu", "allowed_in": "infrared", "gruneisen_parameter": 1.0, "slope_cm-1_per_GPa": 1.0, "kinetic_energy_and_motion": "Ir 89%"}, {"frequency_cm-1": 160, "symmetry": "Eu", "allowed_in": "infrared", "gruneisen_parameter": 1.3, "slope_cm-1_per_GPa": 1.6, "kinetic_energy_and_motion": "Ir 86%"}, {"frequency_cm-1": 219, "symmetry": "Au", "allowed_in": "infrared", "gruneisen_parameter": 0.86, "slope_cm-1_per_GPa": 1.5, "kinetic_energy_and_motion": "S 60%, Ir 40%"}, {"frequency_cm-1": 233, "symmetry": "Eu", "allowed_in": "infrared", "gruneisen_parameter": 0.65, "slope_cm-1_per_GPa": 1.2, "kinetic_energy_and_motion": "S 83%, Ir 17%"}, {"frequency_cm-1": 243, "symmetry": "Au", "allowed_in": "infrared", "gruneisen_parameter": 0.64, "slope_cm-1_per_GPa": 1.3, "kinetic_energy_and_motion": "S 88%"}, {"frequency_cm-1": 280, "symmetry": "Eg", "allowed_in": "Raman", "gruneisen_parameter": 0.89, "slope_cm-1_per_GPa": 2.0, "kinetic_energy_and_motion": "S 100%"}, {"frequency_cm-1": 292, "symmetry": "Ag", "allowed_in": "Raman", "gruneisen_parameter": 0.94, "slope_cm-1_per_GPa": 2.2, "kinetic_energy_and_motion": "S 100%"}, {"frequency_cm-1": 293, "symmetry": "Au", "allowed_in": "infrared", "gruneisen_parameter": 1.28, "slope_cm-1_per_GPa": 3.0, "kinetic_energy_and_motion": "S 85%"}, {"frequency_cm-1": 306, "symmetry": "Eu", "allowed_in": "infrared", "gruneisen_parameter": 1.45, "slope_cm-1_per_GPa": 3.6, "kinetic_energy_and_motion": "S 89%"}, {"frequency_cm-1": 317, "symmetry": "Eu", "allowed_in": "infrared", "gruneisen_parameter": 1.35, "slope_cm-1_per_GPa": 3.5, "kinetic_energy_and_motion": "S 82%, Ir 18%"}, {"frequency_cm-1": 332, "symmetry": "Au", "allowed_in": "infrared", "gruneisen_parameter": 1.63, "slope_cm-1_per_GPa": 4.4, "kinetic_energy_and_motion": "S 91%"}, {"frequency_cm-1": 333, "symmetry": "Ag", "allowed_in": "Raman", "gruneisen_parameter": 1.28, "slope_cm-1_per_GPa": 3.4, "kinetic_energy_and_motion": "S 100%"}, {"frequency_cm-1": 362, "symmetry": "Eg", "allowed_in": "Raman", "gruneisen_parameter": 1.27, "slope_cm-1_per_GPa": 3.7, "kinetic_energy_and_motion": "S 100%"}, {"frequency_cm-1": 368, "symmetry": "Ag", "allowed_in": "Raman", "gruneisen_parameter": 1.12, "slope_cm-1_per_GPa": 3.3, "kinetic_energy_and_motion": "S 100%"}, {"frequency_cm-1": 406, "symmetry": "Eu", "allowed_in": "infrared", "gruneisen_parameter": 1.46, "slope_cm-1_per_GPa": 4.8, "kinetic_energy_and_motion": "S 90%"}, {"frequency_cm-1": 417, "symmetry": "Eg", "allowed_in": "Raman", "gruneisen_parameter": 0.92, "slope_cm-1_per_GPa": 3.1, "kinetic_energy_and_motion": "S 100%"}, {"frequency_cm-1": 419, "symmetry": "Ag", "allowed_in": "Raman", "gruneisen_parameter": 0.64, "slope_cm-1_per_GPa": 2.2, "kinetic_energy_and_motion": "S 100%; stretches S–S"}, {"frequency_cm-1": 435, "symmetry": "Eg", "allowed_in": "Raman", "gruneisen_parameter": 0.94, "slope_cm-1_per_GPa": 3.3, "kinetic_energy_and_motion": "S 100%; stretches S–S"}], "bulk_modulus_GPa": 124, "percent_change_of_axes_for_1_percent_of_volume": {"a": 0.3, "c": 0.4}}, "ground_state": {"method": "r²SCAN", "program": "dft", "energy_above_hull_meV_per_atom": 0, "magnetic_order": "antiferromagnetic"}, "notes_on_the_results": {"notes": ["A separate calculation of its harmonic spectrum, by frozen waves, found no imaginary mode at its own wavevectors.", "The remaining notes are on the crystal's structure and ground state.", "Learned potentials relaxed some other structures of this formula and put them higher, and DFT didn't calculate them, so one may still be lower.", "In r²SCAN, a gap as narrow as this crystal's is often half the real one, or less."]}, "run_times": {"this_property": ["r²SCAN relaxation in a fixed cell, 5 runs (22 atoms, 5×5×5 k-mesh, spin-polarised): from 13 s (1 step) to 38 s (4 steps) on 16 vCPUs, summing to 1.9 min.", "r²SCAN finite-difference Γ-point phonons with their ground state, 3 runs (22 atoms, 320 k-points, spin-polarised): 39 to 46 min each on 16 vCPUs (AMD EPYC), summing to 2.1 h.", "Together these used 35 vCPU-hours."]}}